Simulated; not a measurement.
{"formula": "YPtGeSi", "space_group": "Cmcm", "property": "relaxed structure and formation energy", "method": {"name": "r²SCAN", "program": "dft", "known_error": "On alloys and other crystals with few anions or none in our tests, it missed measured formation enthalpies by 0.05 eV per atom and volumes by 1.5% on average. Its competing phases and elements may have used one too. Put on one zero, their energies agreed within 0.13 meV per atom in nine of ten, but about one magnetic run in fifty ended in another state."}, "notes": ["A learned potential took the relaxation's first steps, and DFT finished it. No distortion of lower symmetry was looked for, except any that an order of spins or orbitals brings, so the crystal may be unstable against one.", "The values with spin–orbit coupling rest on a further run, with no atom moved. All the others leave it out.", "The hull is built from a list of measured and predicted phases of these elements, in the same method. Most of those were relaxed by a learned potential and then loosely by DFT, which in a few left the potential's cell as it was.", "In our tests the cohesive energies of 22 transition metals missed by 0.4 eV per atom on average, and a compound carries its elements' errors in proportion.", "The states at the Fermi level are averaged over about 0.1 eV.", "Our list of phases has no other structure of this formula, so none was compared."], "values": {"formation_energy_eV_per_atom": -1.008, "energy_above_hull_meV_per_atom": 0, "cohesive_energy_eV_per_atom": 5.6, "band_gap_eV": 0.0, "states_at_fermi_level_per_eV_per_atom": 0.26, "unenhanced_sommerfeld_coefficient_mJ_per_K2_per_mol_of_atoms": 0.61, "density_g_per_cm3": 8.5, "volume_Å3_per_atom": 18.79, "magnetic_order": "none", "formation_energy_with_spin_orbit_eV_per_atom": -1.006, "band_gap_with_spin_orbit_eV": 0.0, "states_at_fermi_level_with_spin_orbit_per_eV_per_atom": 0.26, "dimensions_of_bonding": 3, "is_polar": false, "nearest_neighbours_Å": {"Pt–Si": 2.41, "Pt–Ge": 2.45, "Y–Si": 3.17}, "neighbours": {"Y": "4 Si (2 at 3.17 and 2 at 3.26 Å), 6 Ge at 3.21 Å and 4 Pt at 3.22 Å", "Pt": "4 Si (2 at 2.41 and 2 at 2.43 Å), 1 Ge at 2.45 Å and 4 Y at 3.22 Å", "Ge": "1 Pt at 2.45 Å, 2 Ge at 2.46 Å and 6 Y at 3.21 Å", "Si": "4 Pt (2 at 2.41 and 2 at 2.43 Å), 4 Si at 2.97 Å and 4 Y (2 at 3.17 and 2 at 3.26 Å)"}, "shortest_distances_of_other_pairs_Å": {"Pt–Pt": 3.81}, "lowest_mixture_of_other_formulas": [{"formula": "Y3Pt4Si6", "space_group": "P2_1/m", "share_of_atoms": 0.406, "formation_energy_eV_per_atom": -1.1, "structure_is_by_analogy": true}, {"formula": "YPtGe2", "space_group": "Immm", "share_of_atoms": 0.375, "formation_energy_eV_per_atom": -0.937, "structure_is_from": "the Materials Project"}, {"formula": "Y2PtSi3", "space_group": "P6/mmm", "share_of_atoms": 0.125, "formation_energy_eV_per_atom": -1.089, "structure_is_by_analogy": true}, {"formula": "Y2PtGe6", "space_group": "Cmce", "share_of_atoms": 0.094, "formation_energy_eV_per_atom": -0.66, "structure_is_by_analogy": true}], "energy_above_that_mixture_meV_per_atom": -12}, "structure": {"cell": {"a": 4.135, "b": 17.066, "c": 4.261}, "sites": [["Y", "4c", 0, 0.1074, 0.25], ["Pt", "4c", 0, 0.3201, 0.25], ["Ge", "4c", 0, 0.4638, 0.25], ["Si", "4c", 0, 0.7479, 0.25]], "relaxed_in": "r²SCAN", "before_relaxation": {"source": "a guess, made by putting other elements into another crystal's structure, and relaxing or resizing it with learned potentials", "space_group": "Cmcm", "cell": {"a": 4.127, "b": 17.204, "c": 4.235}, "sites": [["Y", "4c", 0, 0.1048, 0.25], ["Pt", "4c", 0, 0.3208, 0.25], ["Ge", "4c", 0, 0.4634, 0.25], ["Si", "4c", 0, 0.7478, 0.25]]}}, "notes_on_the_results": {"notes": ["The formation energy is relative to hcp Y (ferromagnetic in r²SCAN, unlike the real metal; the moments lower it by about 40 meV per atom), fcc Pt, diamond Ge and diamond Si.", "The relaxed crystal is itself among the listed phases, one built by analogy with a form of YNiGeSi.", "No lower state came from starting with parallel spins."]}, "run_times": {"relaxation_and_ground_state": ["The learned potential PET-MAD, first guess at the structure, which DFT may not use (8 atoms): 11 s on 4 vCPUs (AMD EPYC).", "r²SCAN single point, 5 runs (8 atoms): from 12 s (216 k-points, light settings) to 21 s (576 k-points) on 4 vCPUs (AMD EPYC), summing to 81 s.", "r²SCAN relaxation, 2 runs (8 atoms): 9 s (576 k-points, 4 steps) and 11 s (280 k-points, 6 steps) on 16 vCPUs.", "r²SCAN single point with band energies (8 atoms, 320 k-points, bands at 281 k-points): 16 s on 16 vCPUs (AMD EPYC).", "r²SCAN single point with density of states (8 atoms, 189 k-points, 1,512-point k-mesh for the density of states): 10 s on 16 vCPUs (AMD EPYC).", "r²SCAN+SOC single point with density of states (8 atoms, 189 k-points, 1,512-point k-mesh for the density of states): 29 s on 16 vCPUs (AMD EPYC).", "Together these used 26 vCPU-minutes."]}}